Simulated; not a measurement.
{"formula": "Y5Ag2Si2", "space_group": "Cmce", "property": "orbital make-up of the electronic states", "method": {"name": "r²SCAN, with Löwdin's projections of the states", "program": "our DFT code", "known_error": "In our tests on 61 crystals, our DFT code and VASP agreed within 0.05 eV on a centre and 1 point on a share nine times in ten, but another choice of orbitals often changes a share by 10 to 60% of itself, and typically moves a centre by 0.1 eV, or by 0.3 for an early metal's d and 0.7 for a metal's p."}, "notes": ["Our DFT code projects the states on free atoms' orbitals, made orthogonal by Löwdin's method, and our own script averages over energy, so counts and shares are approximate.", "A shell's centre is the mean energy of the middle 80% of its filled states, over all its element's atoms, and its marks are the means around their 10% and 90% points. Its count includes its share of the bonds, so a formally empty shell has one too.", "Energies are from the Fermi level, and states are counted down to −12 eV, or −17 for Y 4d and Si 3p. A shell may have gaps between its marks, so its centre is a mean and needn't be a level. Weight in a distant band can pull a mark far out, and the centre too.", "Densities of states are of both spins, and are converged to about 5%, except beside narrow peaks and in dips. Those at the Fermi level are averaged over about 0.1 eV, so beside a steep edge they take in its tail.", "The rest of the states lies in shells that aren't named, such as most elements' outer s, or in no orbital, as between the atoms. Most metals' empty p shells aren't projected on, so their neighbours' counts and shares take in part of that weight.", "The d shell of Y is wide enough to take in part of the neighbours' states, so its weight in the filled states and at the Fermi level can be too high."], "values": {"filled_shells": {"Y 4d": {"electrons_per_atom": 2.1, "centre_eV": -1.74, "lower_mark_eV": -5.3, "upper_mark_eV": -0.2}, "Ag 4d": {"electrons_per_atom": 9.7, "centre_eV": -5.16, "lower_mark_eV": -5.3, "upper_mark_eV": -4.9}, "Si 3p": {"electrons_per_atom": 3.2, "centre_eV": -2.43, "lower_mark_eV": -4.6, "upper_mark_eV": -0.9}}, "states_at_the_fermi_level_per_eV_per_atom": 0.72, "mean_states_per_eV_per_atom_in_ranges_from_the_fermi_level": {"−1.5 to 0 eV": 0.59, "−0.3 to 0 eV": 0.98, "0 to 0.3 eV": 0.67, "0 to 1.5 eV": 0.71}, "shares_at_the_fermi_level_percent": {"Y 4d": 71, "Si 3p": 9, "Ag 4d": 1, "the rest": 19}, "states_at_the_fermi_level_per_eV_per_atom_of_its_element": {"Y 4d": 0.92, "Ag 4d": 0.043, "Si 3p": 0.28}}, "structure": {"cell": {"a": 15.7, "b": 7.496, "c": 7.505}, "sites": [["Y", "4a", 0, 0, 0], ["Y", "16g", 0.1318, 0.1805, 0.3251], ["Ag", "8d", 0.2122, 0, 0], ["Si", "8f", 0, 0.1188, 0.6202]], "relaxed_in": "r²SCAN", "starting_structure": "a calculated one from the Alexandria database"}, "ground_state": {"method": "r²SCAN", "program": "our DFT code", "energy_above_hull_meV_per_atom": 56, "magnetic_order": "none"}, "notes_on_the_results": {"notes": ["Within 1.5 eV of the Fermi level the density of states, per eV and atom and averaged over about 0.1 eV, is highest (1.05) at −0.20 eV. Within 1.5 eV of the Fermi level it is lowest (0.23) at −1.20 eV."]}, "run_times": {"this_property": ["Our DFT code, r²SCAN single point with density of states (18 atoms, 180 k-points, 900-point k-mesh for the density of states): 2.4 min on 16 vCPUs (Intel Xeon)."]}}